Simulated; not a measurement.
{"formula": "Hf3TiCr8", "space_group": "P3m1", "property": "Bader charges", "method": {"name": "r²SCAN, with Bader's analysis of the density", "program": "our DFT code", "known_error": "In our tests on over 100 crystals, our DFT code's and VASP's mean charges of an element differed by 0.01 e in the median, and by about 0.3 e at most, in perchlorates, where our DFT code's match a calculation with all the electrons."}, "notes": ["Sites are numbered by element in the order of the structure's list, and are given only where an element's atoms differ by 0.05 e or more.", "A Bader charge is not an oxidation state: in a salt it's usually smaller, and in an alloy it also counts how the atoms share the space.", "Our own script averages the atoms' charges, and gives any maximum of the density on a bond between two like atoms of a non-metal or metalloid to those atoms.", "Electrons between the atoms, as in an electride, count as an atom's unless the density has a maximum there.", "The values leave out spin–orbit coupling.", "The remaining notes are on the crystal's structure and ground state.", "r²SCAN puts the magnetic metals Cr, Fe and Co too low in energy beside many of their compounds, so one that has been made can seem unstable, most of all where that element is among its competing phases.", "r²SCAN can give a metal moments that are too large, or that the real one lacks, and can choose the wrong order."], "caution": "The crystal's structure or ground state is in some doubt; see the notes after the results.", "structure": {"cell": {"a": 5.011, "c": 8.03}, "sites": [["Hf", "1a", 0, 0, 0], ["Hf", "1a", 0, 0, 0.381], ["Hf", "1b", "1/3", "2/3", 0.5071], ["Ti", "1b", "1/3", "2/3", 0.8824], ["Cr", "1c", "2/3", "1/3", 0.4431], ["Cr", "1c", "2/3", "1/3", 0.9417], ["Cr", "3d", 0.4969, 0.5031, 0.1884], ["Cr", "3d", 0.8357, 0.1643, 0.6959]], "relaxed_in": "r²SCAN", "starting_structure": "a calculated one from the Alexandria database"}, "values": {"mean_charges_e": {"Hf": 1.22, "Ti": 1.25, "Cr": -0.62}, "charges_of_unlike_sites_e": {"Cr1": -0.62, "Cr2": -0.65, "Cr3": -0.6, "Cr4": -0.61}, "mean_basin_volumes_Å3": {"Hf": 14.4, "Ti": 10.9, "Cr": 15.1}}, "ground_state": {"method": "r²SCAN", "program": "our DFT code", "energy_above_hull_meV_per_atom": 115, "magnetic_order": "antiferromagnetic"}, "notes_on_the_results": {"notes": ["The remaining notes are on the crystal's structure and ground state.", "In its magnetic order, a distortion strains the crystal by up to 0.4%, which is averaged out in the structure that is given."]}, "run_times": {"this_property": ["Our DFT code, r²SCAN single point with Bader charges (24 atoms, 350 k-points, spin-polarised): 22 min on 16 vCPUs (Intel Xeon)."]}}